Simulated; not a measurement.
{"formula": "ScPdGa2", "space_group": "Pnma", "property": "electric field gradients and quadrupole couplings", "method": {"name": "r²SCAN", "program": "our DFT code", "known_error": "In our tests on 74 crystals, 83 quadrupole couplings of various elements lay typically 10% from the measured ones, and within 25% four times in five, though small ones can be far off."}, "notes": ["The gradients are for atoms at rest. Vzz is the tensor's principal value of largest size. A coupling is the size of eQVzz/h, for the isotope's tabulated quadrupole moment Q (Stone, IAEA, INDC(NDS)-0833, 2021). A site's number counts its element's sites in the structure's order.", "The gradient at Pd is what is left of large parts that cancel. In our repeats of gradients over 0.3 × 10²¹ V/m² that passed our other checks, our DFT code's and VASP's sizes differed by over a quarter at 3 of 36 sites of Pd and 12 of 55 of Pt."], "caution": "Some of these results are doubtful; see the notes after them.", "values": {"sites": {"Sc": {"Vzz_1e21_V_per_m2": 1.26, "asymmetry": 0.31, "isotope": "45Sc", "quadrupole_coupling_size_MHz": 6.68, "highest_NQR_line_MHz": 1.42}, "Pd": {"Vzz_1e21_V_per_m2": -3.44, "asymmetry": 0.49, "isotope": "105Pd", "quadrupole_coupling_size_MHz": 54.9, "highest_NQR_line_MHz": 15.8}, "Ga1": {"Vzz_1e21_V_per_m2": -1.79, "asymmetry": 0.86, "Vzz_axis": "at 37° to its shortest bond (to Pd)", "isotope": "69Ga", "quadrupole_coupling_size_MHz": 7.42, "highest_NQR_line_MHz": 4.14}, "Ga2": {"Vzz_1e21_V_per_m2": 2.59, "asymmetry": 0.67, "Vzz_axis": "at 45° to its shortest bond (to Pd)", "isotope": "69Ga", "quadrupole_coupling_size_MHz": 10.7, "highest_NQR_line_MHz": 5.73}}}, "structure": {"cell": {"a": 6.561, "b": 4.069, "c": 10.024}, "sites": [["Sc", "4c", 0.2477, 0.25, 0.172], ["Pd", "4c", 0.445, 0.25, 0.8988], ["Ga", "4c", 0.0598, 0.25, 0.8427], ["Ga", "4c", 0.2786, 0.25, 0.4643]], "relaxed_in": "r²SCAN", "starting_structure": "a calculated one from the Alexandria database"}, "ground_state": {"method": "r²SCAN", "program": "our DFT code", "energy_above_hull_meV_per_atom": 9, "magnetic_order": "none"}, "notes_on_the_results": {"notes": ["At Ga1, a coarser mesh of k-points changes the gradient by 6%.", "By Löwdin's projections, Ga1's p orbital along the axis of Vzz holds 0.85 electrons, and the two across it 0.80 each on average; Ga2's p orbital along the axis of Vzz holds 0.79 electrons, and the two across it 0.82 each on average. These counts move charge from anions to cations, so they compare only between sites with like neighbours, and to about 0.03 electron. In our tests an imbalance of under 0.2 electron followed the gradient poorly.", "At Sc and Pd, a coarser mesh of k-points may change the gradient by up to a quarter, or by 0.04 × 10²¹ V/m² where it is small.", "Where the asymmetry is near 1, Vzz's sign and axis say little.", "The remaining notes are on the crystal's structure and ground state.", "The crystal lies 9 meV per atom above another structure of this formula, one built by analogy with a form of LuPdGa₂, in space group Cmcm."]}, "run_times": {"this_property": ["Our DFT code, r²SCAN single point with electric field gradients, 2 runs (16 atoms): 9 s (336 k-points) and 36 s (720 k-points) on 16 vCPUs.", "Our DFT code, r²SCAN single point (16 atoms, 336 k-points): 11 s on 16 vCPUs (AMD EPYC).", "Together these used 15 vCPU-minutes."]}}